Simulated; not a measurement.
{"formula": "Ba4AgIn3", "space_group": "P4/mmm", "property": "plasma frequency and Fermi velocity", "method": {"name": "r²SCAN", "program": "The DFT code and BoltzTraP2 26.3.1", "known_error": "In our tests on 28 metals, its plasma frequencies missed the measured ones by 13% in the median and were mostly too high, most of all in the magnets Fe and FeSn, at 1.7 and 2.6 times the measured."}, "notes": ["BoltzTraP2 interpolated the bands from 266 irreducible k-points. The sums over the Fermi surface are at 300 K, without spin–orbit coupling. The plasma frequency is Drude's, unscreened. All electrons are taken to have one mean free path λ, which isn't calculated. Correlations that make electrons heavier are left out.", "These are the figures of the magnetic order that is given, and can change much with that order."], "caution": "The crystal's structure or ground state is in some doubt; see the notes after the results.", "structure": {"cell": {"a": 4.207, "c": 17.023}, "sites": [["Ba", "2g", 0, 0, 0.1205], ["Ba", "2g", 0, 0, 0.3738], ["Ag", "1c", 0.5, 0.5, 0], ["In", "1d", 0.5, 0.5, 0.5], ["In", "2h", 0.5, 0.5, 0.2477]], "relaxed_in": "r²SCAN", "starting_structure": "a calculated one from the Alexandria database"}, "values": {"plasma_frequency_eV": 2.73, "rms_fermi_velocity_1e5_m_per_s": 3.81, "resistivity_times_mean_free_path_1e-16_ohm_m2": 28.3, "lowest_plasma_frequency_eV": 2.29, "highest_plasma_frequency_eV": 2.92, "resistivity_times_mean_free_path_along_best_axis_1e-16_ohm_m2": 23.9, "resistivity_times_mean_free_path_along_worst_axis_1e-16_ohm_m2": 44.7}, "ground_state": {"method": "r²SCAN", "program": "dft", "energy_above_hull_meV_per_atom": 56, "magnetic_order": "antiferromagnetic", "kind_of_order_is_decided_in_this_method": false}, "notes_on_the_results": {"notes": ["The plasma frequency is 2.92 eV in the ab plane and 2.29 along c, with a root mean square of 2.73. On their own k-mesh, these sums have 0.74 states per eV and atom at the Fermi level.", "The resistivity times λ is 23.9 × 10⁻¹⁶ Ω m² in the ab plane and 44.7 along c, with a harmonic mean of 28.3.", "The remaining notes are on the crystal's structure and ground state.", "The magnetic order is undecided, since the lowest states are too close to rank with confidence. Only some starts reach its moments, and DFT often gives such a metal moments that the real one lacks, so this one's may not be real."]}, "run_times": {"this_property": ["r²SCAN single point with band energies, 7 runs (16 atoms, 144 k-points, spin-polarised): from 31 s (bands at 24 k-points) to 2.8 min (bands at 320 k-points) on 16 vCPUs, summing to 12 min.", "BoltzTraP2, band interpolation and Boltzmann transport, 4 runs (16 atoms): from 3 s (16 bands, 24 irreducible k-points) to 5 s (18 bands, 266 irreducible k-points) on 4 vCPUs (AMD EPYC), summing to 14 s.", "Together these used 3.2 vCPU-hours."]}}